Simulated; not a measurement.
{"formula": "SbAs2Se6", "space_group": "C2/c", "property": "relaxed structure and formation energy", "method": {"name": "r²SCAN+rVV10", "program": "dft", "known_error": "On compounds with a large volume per atom in our tests, it missed measured formation enthalpies by 0.06 eV per atom and volumes by 1.7% on average. Its competing phases and elements may have used one too. Put on one zero, their energies agreed within 0.13 meV per atom in nine of ten, but about one magnetic run in fifty ended in another state."}, "notes": ["A learned potential took the relaxation's first steps, and DFT finished it. No distortion of lower symmetry was looked for, except any that an order of spins or orbitals brings, so the crystal may be unstable against one.", "The values with spin–orbit coupling rest on a further run, with no atom moved. All the others leave it out.", "The hull is built from a list of measured and predicted phases of these elements, in the same method. Most of those were relaxed by a learned potential and then loosely by DFT, which in a few left the potential's cell as it was.", "The states at the Fermi level are averaged over about 0.1 eV.", "A label such as Se1 counts that element's sites, in the structure's order.", "The formation energy is relative to rhombohedral Sb, grey As and trigonal Se.", "Our list of phases has no other structure of this formula, so none was compared."], "structure": {"cell": {"a": 13.82, "b": 10.721, "c": 7.001, "beta": 118.49}, "sites": [["Sb", "4e", 0, 0.0921, 0.25], ["As", "8f", 0.2069, 0.4232, 0.3963], ["Se", "8f", 0.0698, 0.4274, 0.6009], ["Se", "8f", 0.1339, 0.1008, 0.7018], ["Se", "8f", 0.1504, 0.2315, 0.1964]], "relaxed_in": "r²SCAN+rVV10", "before_relaxation": {"source": "a calculated one from the Alexandria database", "space_group": "C2/c", "cell": {"a": 13.94, "b": 10.813, "c": 7.084, "beta": 118.08}, "sites": [["Sb", "4e", 0, 0.0813, 0.25], ["As", "8f", 0.211, 0.4188, 0.4412], ["Se", "8f", 0.0687, 0.4282, 0.6096], ["Se", "8f", 0.1342, 0.1001, 0.6962], ["Se", "8f", 0.1561, 0.2285, 0.2168]]}}, "values": {"formation_energy_eV_per_atom": -0.046, "energy_above_hull_meV_per_atom": 111, "cohesive_energy_eV_per_atom": 2.84, "band_gap_eV": 0.0, "states_at_fermi_level_per_eV_per_atom": 0.28, "unenhanced_sommerfeld_coefficient_mJ_per_K2_per_mol_of_atoms": 0.66, "density_g_per_cm3": 5.43, "volume_Å3_per_atom": 25.32, "magnetic_order": "none", "formation_energy_with_spin_orbit_eV_per_atom": -0.044, "band_gap_with_spin_orbit_eV": 0.0, "states_at_fermi_level_with_spin_orbit_per_eV_per_atom": 0.28, "dimensions_of_bonding": 3, "is_polar": false, "nearest_neighbours_Å": {"Se–Se": 2.35, "As–Se": 2.4, "Sb–Se": 2.73}, "neighbours": {"Sb": "6 Se (2 at 2.73, 2 at 2.80 and 2 at 2.90 Å) [SbSe₆ octahedron, angles 79 to 114°]", "As": "4 Se at 2.40 to 2.87 Å", "Se1": "1 Se at 2.35 Å and 2 As at 2.59 and 2.87 Å", "Se2": "1 As at 2.61 Å and 2 Sb at 2.80 and 2.90 Å", "Se3": "1 As at 2.40 Å and 1 Sb at 2.73 Å (As–Se–Sb 117°)"}, "lowest_mixture_of_other_formulas": [{"formula": "As2Se3", "space_group": "P2_1/c", "share_of_atoms": 0.556, "formation_energy_eV_per_atom": -0.137, "structure_is_from": "the Materials Project"}, {"formula": "SbSe2", "space_group": "C2/m", "share_of_atoms": 0.333, "formation_energy_eV_per_atom": -0.242, "structure_is_by_analogy": true}, {"formula": "Se", "share_of_atoms": 0.111}], "energy_above_that_mixture_meV_per_atom": 111}, "notes_on_the_results": {"notes": ["Through its 6 Se, Sb shares edges with 2 Sb, and corners with 6 As. Through its 4 Se, As shares corners with 3 Sb and 2 As (As–Se–As 90°).", "No moments survive from a start with parallel spins.", "Its electrons could fill whole bands, but these overlap the next by at least 0.89 eV."]}, "run_times": {"relaxation_and_ground_state": ["The learned potential PET-MAD, first guess at the structure, which DFT may not use (18 atoms): 15 s on 4 vCPUs (AMD EPYC).", "r²SCAN+rVV10 single point, 2 runs (18 atoms): 31 s (24 k-points, spin-polarised) and 33 s (75 k-points, light settings) on 4 vCPUs (Intel Xeon).", "r²SCAN+rVV10 single point, 2 runs (18 atoms): 11 s (75 k-points, spin-polarised, light settings) and 16 s (196 k-points) on 16 vCPUs (AMD EPYC).", "r²SCAN+rVV10 relaxation (18 atoms, 105 k-points, 12 steps): 57 s on 16 vCPUs (AMD EPYC).", "r²SCAN+rVV10 single point with band energies (18 atoms, 96 k-points, bands at 173 k-points): 23 s on 16 vCPUs (AMD EPYC).", "r²SCAN+rVV10 single point with density of states (18 atoms, 45 k-points, 360-point k-mesh for the density of states): 56 s on 4 vCPUs (Intel Xeon 6975P-C).", "r²SCAN+rVV10+SOC single point with density of states (18 atoms, 45 k-points, 360-point k-mesh for the density of states): 79 s on 16 vCPUs (Intel Xeon).", "Together these used 59 vCPU-minutes."]}}